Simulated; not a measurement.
{"formula": "SnSe2", "space_group": "Fd-3m", "property": "shifts of the vibrations at Γ with pressure", "method": {"name": "harmonic modes at Γ, from force constants by displacements in r²SCAN+rVV10, in cells with 2% less and more volume, with the shape and atoms relaxed", "program": "The DFT code, with our own scripts for the modes and their slopes", "known_error": "In our tests on 14 insulators without moments, half of 62 measured slopes, all under 10 cm⁻¹ per GPa, were met within 0.4, and nine in ten within 1.1."}, "notes": ["A Grüneisen parameter is −d ln ν/d ln V, and a slope is that times the frequency over the bulk modulus, both at zero pressure and 0 K.", "Under 50 cm⁻¹ neither a Grüneisen parameter nor a slope counts as a value, since a small error in the forces can change them much.", "In our tests, two codes' Grüneisen parameters differed by up to 0.15 for lines above 170 cm⁻¹, and mostly by up to 0.4 for those from 90 to 150, and none under 90 was compared. For a line near 90 cm⁻¹ that pressure softens fast, they were −5.9 and −4.4.", "Polar modes are taken at their transverse frequencies.", "The values leave out spin–orbit coupling."], "caution": "The crystal's structure or ground state is in some doubt; see the notes after the results.", "values": {"highest_mode_slope_cm-1_per_GPa": 4.0, "highest_mode_gruneisen_parameter": 0.68, "least_gruneisen_parameter_of_modes_from_50_cm-1": 0.3, "modes": [{"frequency_cm-1": 49, "symmetry": "T2u", "allowed_in": "neither Raman nor infrared", "gruneisen_parameter": null, "slope_cm-1_per_GPa": null, "kinetic_energy_and_motion": "Sn 58%, Se 42%"}, {"frequency_cm-1": 90, "symmetry": "Eu", "allowed_in": "neither Raman nor infrared", "gruneisen_parameter": 0.4, "slope_cm-1_per_GPa": 0.9, "kinetic_energy_and_motion": "Sn 76%, Se 24%"}, {"frequency_cm-1": 101, "symmetry": "T1u", "allowed_in": "infrared", "gruneisen_parameter": 0.3, "slope_cm-1_per_GPa": 0.7, "kinetic_energy_and_motion": "Sn 50%, Se 50%"}, {"frequency_cm-1": 101, "symmetry": "T1g", "allowed_in": "neither Raman nor infrared", "gruneisen_parameter": 1.1, "slope_cm-1_per_GPa": 2.7, "kinetic_energy_and_motion": "Se 100%"}, {"frequency_cm-1": 115, "symmetry": "Eg", "allowed_in": "Raman", "gruneisen_parameter": 0.3, "slope_cm-1_per_GPa": 0.8, "kinetic_energy_and_motion": "Se 100%"}, {"frequency_cm-1": 144, "symmetry": "T2g", "allowed_in": "Raman", "gruneisen_parameter": 0.7, "slope_cm-1_per_GPa": 2.4, "kinetic_energy_and_motion": "Se 100%"}, {"frequency_cm-1": 153, "symmetry": "T1u", "allowed_in": "infrared", "gruneisen_parameter": 0.9, "slope_cm-1_per_GPa": 3.5, "kinetic_energy_and_motion": "Se 58%, Sn 42%; stretches Sn–Se"}, {"frequency_cm-1": 162, "symmetry": "T2u", "allowed_in": "neither Raman nor infrared", "gruneisen_parameter": 1.3, "slope_cm-1_per_GPa": 5.1, "kinetic_energy_and_motion": "Se 58%, Sn 42%; stretches Sn–Se"}, {"frequency_cm-1": 168, "symmetry": "A2u", "allowed_in": "neither Raman nor infrared", "gruneisen_parameter": 0.3, "slope_cm-1_per_GPa": 1.2, "kinetic_energy_and_motion": "Se 69%, Sn 31%"}, {"frequency_cm-1": 179, "symmetry": "Eu", "allowed_in": "neither Raman nor infrared", "gruneisen_parameter": 1.17, "slope_cm-1_per_GPa": 5.2, "kinetic_energy_and_motion": "Se 76%, Sn 24%; stretches Sn–Se"}, {"frequency_cm-1": 180, "symmetry": "T2g", "allowed_in": "Raman", "gruneisen_parameter": 0.82, "slope_cm-1_per_GPa": 3.7, "kinetic_energy_and_motion": "Se 100%"}, {"frequency_cm-1": 191, "symmetry": "A1g", "allowed_in": "Raman", "gruneisen_parameter": 0.63, "slope_cm-1_per_GPa": 3.0, "kinetic_energy_and_motion": "Se 100%"}, {"frequency_cm-1": 214, "symmetry": "A2u", "allowed_in": "neither Raman nor infrared", "gruneisen_parameter": 0.91, "slope_cm-1_per_GPa": 4.8, "kinetic_energy_and_motion": "Sn 69%, Se 31%; stretches Sn–Se"}, {"frequency_cm-1": 237, "symmetry": "T1u", "allowed_in": "infrared", "gruneisen_parameter": 0.68, "slope_cm-1_per_GPa": 4.0, "kinetic_energy_and_motion": "Sn 65%, Se 35%; stretches Sn–Se"}], "bulk_modulus_GPa": 40}, "structure": {"origin_choice": 2, "cell": {"a": 10.843}, "sites": [["Sn", "16c", 0, 0, 0], ["Se", "32e", 0.2501, 0.2501, 0.2501]], "relaxed_in": "r²SCAN+rVV10", "starting_structure": "a guess, made by putting other elements into another crystal's structure, and relaxing or resizing it with learned potentials"}, "ground_state": {"method": "r²SCAN+rVV10", "program": "dft", "energy_above_hull_meV_per_atom": 6, "magnetic_order": "none"}, "notes_on_the_results": {"notes": ["A separate calculation of its harmonic spectrum, by frozen waves, found no imaginary mode at its own wavevectors.", "The remaining notes are on the crystal's structure and ground state.", "The crystal lies 6 meV per atom above another structure of this formula, a measured one (COD 1548807) in space group P-3m1.", "At its size, the gap in r²SCAN+rVV10 is typically 20 to 40% too narrow, by our tests, and can be under half the real one."]}, "run_times": {"this_property": ["r²SCAN+rVV10 relaxation in a fixed cell, 3 runs (12 atoms, 5×5×5 k-mesh): from 7 s (2 steps) to 12 s (3 steps) on 16 vCPUs (AMD EPYC), summing to 26 s.", "r²SCAN+rVV10 finite-difference Γ-point phonons with their ground state, 4 runs (12 atoms): from 66 s (5×5×5 k-mesh) to 2.8 min (8×8×8 k-mesh) on 16 vCPUs (Intel Xeon), summing to 9.3 min.", "Together these used 2.6 vCPU-hours."]}}